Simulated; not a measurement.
{"step": "MoO2Br2* + SiH3* → MoO2Br* + SiH3Br*", "face": "Mo(321)", "about": "Part of a network of reactions for the thermal atomic layer deposition of Mo on itself. The slab was cut from the crystal at rev-vdW-DF2's lattice (a = 3.149 Å), and is 8.2 Å thick, with its lowest 45% of atoms held. It has narrow (110) terraces, between close-packed steps. In rev-vdW-DF2's tests of this slab with Cl, CO and an adatom, a finer k-mesh than the energies' moved an energy of adsorption by up to 0.02 eV (0.9%), a wider cell (where the site was the same) by 0.010 eV (0.5%), and more held layers by 0.007 eV (0.4%), where the percentages are of those energies' mean size.", "method": "Plane-wave PAW DFT in our DFT code. rev-vdW-DF2 made the structures and vibrations, from starts that learned potentials proposed, and r²SCAN+rVV10, optB88-vdW and RPBE are single points on those structures. optB88-vdW is close kin to rev-vdW-DF2, so their agreement shows little, and RPBE has no dispersion, so it binds large fragments too weakly. A star marks what is adsorbed. Each fragment is alone in its cell on a clean face, where a film that grows is crowded and rough. Energies are electronic, with no zero-point energy unless they say so. The slab is Mo66, with its lowest 30 atoms held, in a cell of 1.11 nm² by 25 Å, with a dipole correction. Its k-mesh is 2×2 shifted for structures and 3×3 for energies, which are extrapolated from a Gaussian smearing of 0.2 eV. Each energy had a search for lower electronic states. rev-vdW-DF2's also tested for a magnet, and the other methods have spin only where it found one. Reactants and products are each at their lowest found, and apart, from runs that aren't among those timed here. For a metal complex that any cycle doses, a whole silane, H2, O2, O3 and N2O, that is only among the forms in which it lands from the gas.", "search": "The learned potential PET-MAD began 36 scans and 80 guesses with the bonds half made, and refined the lowest.", "known_errors": ["Against 9 binding energies of H, O and small molecules on Ru, Rh and Ir, derived from measurements, the mean absolute error was 0.33 eV (29% of the mean size) in rev-vdW-DF2, 0.49 (43%) in r²SCAN+rVV10, 0.33 (29%) in optB88-vdW and 0.29 (25%) in RPBE. In rev-vdW-DF2, all of them were too strong. RPBE's error is mostly that of NH₃ and two alkanes, which it binds too weakly or not at all. In rev-vdW-DF2, 7 differences between them of over 0.2 eV (0.61 on average) were 25% off, and 100% had the right sign. So rev-vdW-DF2 missed our pass mark (0.2 eV and 25%, with differences under 50% off and 85% right in sign). Trends between faces are barely tested. No measured case had a halogen, a precursor or a large ligand, or was on Mo or a compound.", "In all 26 whole reactions that were checked against tabulated enthalpies (of metal halides, carbonyls and RuO₄), all four methods put the way from the gaseous precursor to the film too far uphill, by a mean 1.6 to 1.9 eV a molecule (47% to 57% of the mean size). Their spread doesn't show this error, and how it's shared among the steps is unknown.", "A random 162 steps were searched again on PET-MAD alone, about three times as hard and from another seed. In rev-vdW-DF2 its top was over 0.1 eV lower (about 14% of a typical barrier) in 24, and that much higher in 11. Only 10 of the lower ones were converged saddles that lead to the products, and those were at most 0.5 eV lower.", "As a test of the program alone, VASP made r²SCAN+rVV10 single points on the same structures for 1099 steps of smaller fragments without spin. Its barriers differed from our DFT code's by a mean 0.004 eV (0.6% of their mean size), and by at most 0.03."], "outcome": "Its barrier is unknown, which doesn't show that the step is slow. The search with the potential found no path from these reactants to these products.", "notes": ["SiH3Br* has no energy, as it relaxed to SiH* + Br* + 2 H*."], "run_times": ["a search for a fragment's poses with the learned potential PET-MAD (71 atoms): 907 s on 16 vCPUs (Intel Xeon).", "a search for a step's saddles with the learned potential PET-MAD (75 atoms): 1,858 s on 16 vCPUs (Intel Xeon)."]}